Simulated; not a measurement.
{"material": "amorphous Ge₅₀Sb₁₀Sn₅Te₃₅", "nominal_atomic_percent": {"Ge": 50.0, "Sb": 10.0, "Sn": 5.0, "Te": 35.0}, "how_its_cells_were_made": "A learned potential (a NEP) cooled 6 melts of about 100 atoms (starting temperature 1200 K) at 0.7 K/ps, under 0.3 GPa, and another, PET-MAD, annealed them. VASP, in r²SCAN+rVV10 without spin, then relaxed each glass's atoms and volume at 0 K. The melts were cooled under a load, which was chosen to bring six trial glasses near their measured densities. So fast a quench leaves more disorder than a real glass has, and the composition may really crystallise or unmix.", "cell": "Number 3 of 6. One cell's values scatter about the glass's.", "atoms_in_the_cell": {"Ge": 50, "Sb": 10, "Sn": 5, "Te": 35}, "structure": {"method": "A learned potential's quench, last relaxed in r²SCAN+rVV10 by our DFT code.", "cubic_cell_side_angstrom": 14.281, "positions_angstrom": {"Ge": [[11.2, 10.96, 6.13], [5.29, 6.5, 2.42], [10.65, 0.45, 7.58], [12.93, 14.19, 1.19], [7.81, 3.21, 2.24], [0.41, 2.1, 13.01], [11.48, 0.46, 11.65], [12.21, 3.88, 1.78], [12.58, 8.78, 6.46], [6.38, 5.87, 0.28], [3.03, 4.58, 11.98], [13.55, 8.83, 10.72], [9.22, 13.64, 11.2], [12.98, 7.45, 8.6], [11.21, 2.9, 12.13], [3.87, 8.76, 12.17], [12.94, 3.68, 13.69], [1.59, 2.72, 10.97], [4.43, 10.82, 7.48], [5.08, 1.08, 4.2], [0.07, 9.53, 13.72], [1.12, 12.36, 10.14], [2.08, 1.92, 0.52], [9.28, 9.68, 9.48], [14.23, 11.68, 7.91], [6.93, 6.32, 10.85], [6.31, 11.75, 11.22], [1.67, 5.6, 13.74], [3.81, 4.59, 2.86], [0.01, 5.03, 5.27], [8.83, 2.68, 4.46], [3.74, 1.29, 10.91], [5.74, 4.2, 6.25], [0.93, 0.31, 2.01], [1.82, 4.18, 1.48], [10.09, 4.71, 5.19], [5.39, 2.68, 2.37], [11.32, 1.61, 1.93], [12.25, 11.87, 1.71], [10.67, 11.2, 3.56], [11.56, 3.76, 9.86], [0.02, 3.72, 3.07], [8.69, 5.17, 0.84], [11.05, 6.01, 9.13], [5.1, 3.98, 13.24], [13.45, 14.27, 13.11], [9.1, 3.49, 13.29], [4.53, 1.84, 0.19], [9.4, 5.91, 7.3], [2.96, 1.91, 5.22]], "Sb": [[0.51, 1.39, 4.33], [6.07, 13.96, 14.05], [14.02, 3.07, 8.87], [2.18, 12.31, 1.62], [2.29, 1.22, 7.68], [3.06, 4.58, 5.4], [6.59, 0.2, 11.2], [5.26, 12.63, 3.75], [13.61, 5.97, 12.54], [10.7, 0.78, 4.37]], "Sn": [[10.74, 6.04, 2.82], [10.3, 8.55, 14.03], [6.87, 8.96, 5.03], [6.99, 10.54, 0.88], [2.45, 9.14, 4.43]], "Te": [[8.67, 11.27, 12.35], [0.17, 10.4, 2.16], [3.79, 6.56, 10.48], [6.68, 8.17, 13.32], [1.23, 12.61, 13.03], [13.12, 12.84, 5.83], [4.38, 8.25, 6.51], [12.94, 7.4, 0.61], [13.13, 7.25, 4.35], [4.57, 11.54, 13.21], [4.26, 2.89, 8.73], [9.68, 7.22, 10.98], [6.6, 11.93, 6.14], [4.98, 9.14, 2.58], [6.98, 1.59, 6.0], [9.37, 8.54, 6.9], [3.56, 13.33, 9.29], [9.44, 2.55, 8.84], [8.97, 1.28, 0.54], [8.89, 13.15, 3.25], [12.14, 10.84, 9.52], [2.58, 7.93, 0.14], [0.64, 5.8, 7.95], [9.31, 9.19, 2.49], [7.06, 3.46, 11.51], [7.05, 5.86, 4.29], [12.21, 3.42, 6.08], [0.87, 9.4, 6.9], [12.72, 0.28, 9.35], [6.14, 9.79, 9.52], [11.76, 11.05, 13.56], [1.83, 9.73, 10.3], [2.73, 12.08, 4.87], [6.91, 5.89, 8.15], [9.07, 12.82, 8.71]]}}, "density": {"method": "The volume that VASP's r²SCAN+rVV10 gave after the learned potential's quench.", "known_error": "It was about 4% under the measured density in 32 chalcogenide glasses and films.", "g_per_cm3": 5.65}, "thermal_conductivity": {"method": "Calculated by the harmonic theory of Allen and Feldman, in r²SCAN+rVV10 without spin, by our plane-wave PAW DFT code. That relaxed the cell's atoms again at its volume, to 0.003 eV/Å, and found its force constants by perturbation theory, at 300 eV and Γ. They were interpolated to 4×4×4 wavevectors. The long-ranged forces of the Born charges are left out in this cell, where the filled and empty levels at that k-point, which may be a defect's, lie within 0.5 eV, and the levels there are smeared by 0.05 eV. A mode's diffusivity sums its couplings to the others by the heat flux, and we gave that sum's delta function a Gaussian's standard deviation of 0.36 meV, which is four spacings of the lower half of the modes. The modes have Bose–Einstein statistics, and the structure is frozen at every temperature. Anharmonicity, the long free paths of sound waves, any electrons' heat and a film's interfaces are left out.", "known_error": "It usually reads low, and it failed its check on changes. For about 35 chalcogenide glasses and films at room temperature, it gave a median of about 0.75 of the measured value, and 0.6 to 1.15 for eight in ten. Most bulk selenides read about 0.7, as did Ge₂Sb₂Te₅, the best-measured film, while one laboratory's films and two Te-rich glasses mostly read high. It followed the changes among bulk Ge–Ga–Se glasses, but among like tellurides it did worse than assuming none. Other temperatures are unchecked, and many such glasses soften or crystallise below 600 K.", "at_300_k_w_per_m_k": 0.187, "along_x_y_and_z_at_300_k_w_per_m_k": [0.198, 0.178, 0.185], "by_temperature_w_per_m_k": {"100 K": 0.171, "150 K": 0.18, "200 K": 0.184, "250 K": 0.186, "300 K": 0.187, "400 K": 0.188, "500 K": 0.189, "600 K": 0.189}}, "run_times": ["r²SCAN+rVV10 relaxation, perturbation theory and Allen–Feldman sums in our DFT code (100 atoms): 938 s on 16 vCPUs (AMD EPYC)."]}